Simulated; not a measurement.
{"property": "binding energies and charge levels of a defect pair", "host": "α-Al₂O₃", "formula": "Al2O3", "space_group": "R-3c", "defect": "Mg on a site of Al next to an interstitial H", "symbol": "Mg_Al–H_i", "method": "The defects' values and the gaps are calculated by DFT, and not measured. The main ones are the hybrid HSE06's, with PBE0's and r²SCAN's beside them where those were obtained. The program is the DFT code, a plane-wave PAW code, at 420 eV, with one mean-value k-point in each supercell. In every functional the cell is held at r²SCAN's lattice, and the host's sites and the distances between them are r²SCAN's. At each charge r²SCAN relaxed many starts in the small cell (sites, bonds made or broken, spins and random moves), and the best of those in the main cell. HSE06 then relaxed the best few at the charges that might be stable, with further starts where a carrier might settle on one atom. PBE0, whose gap is wider, relaxed HSE06's lowest states again. Charged cells have Kumagai and Oba's correction (Phys. Rev. B 89, 195205), by our own code, with the static permittivity. Band edges are the perfect crystal's in the same functional, a hybrid's from a coarse mesh plus r²SCAN's change to a fine one, and they aren't shifted to the measured gap. As a check of the size, r²SCAN's lowest structures were relaxed again in the large cell. There is no spin–orbit coupling, dispersion term or vibrational energy. Each run's spin is collinear and fixed. Open shells with no net spin were tried only on dangling bonds in a covalent crystal, or where some moments had turned over by themselves. Holes on separate anions were mostly tried only with parallel spins, so their net spin is undecided.", "known_error": "Against 60 measured levels of pairs, most of them in Si and none a deep one in an oxide, this method's HSE06 missed by 0.09 eV on average and by at most 0.42, so close levels or spins may be in the wrong order, and 14 of the 60 came out metastable or at or beyond a band's edge. Against 18 measured binding energies HSE06 missed by 0.21 eV on average and by at most 0.74, nearly always binding too strongly. Other functionals' values weren't checked against measurements. Levels in wide-gap oxides and nitrides are probably less sure, since they move with the share of exact exchange. The large cell moved about 95% of r²SCAN's levels and bindings by 0.09 eV or less, though it tends to move a layered host's further. Searching 61 defects again, with three times the random moves, found a lower state in HSE06 for 5 of them, by 0.2 to 0.5 eV, and at 7 of 183 stable charges.", "definitions": "The two parts are nearest neighbours of their kinds of site, and an interstitial lies beside its partner or on an atom beside it. A binding energy is the separate parts' energy less the pair's, so it's positive where they attract. At a fixed charge the parts share it in the cheapest way that their counted states allow, which may leave a hole (h⁺) or an electron (e⁻) to the crystal. At a given Fermi level each has its own stable charge, and electrons come and go at that level. A neutral defect is the lowest of its neutral state and its charged ones with their carriers given to the crystal, at the band's edge or self-trapped. Each charge has the lowest sites, shape and spin that were found for it, so a level may join states on unlike sites. Levels are thermodynamic. Stable charges, structures and unlabelled values are HSE06's. A level at or just beyond an edge is of a localised state, and may lie inside the real gap, above all where HSE06's is too narrow. Another functional's values are for the same charges, from its own valence band, and may lie outside its own gap. They're left out where no such state was obtained in it, or its lowest isn't counted. A state isn't counted if a carrier has over 30% of its weight spread on the far half of the atoms, so shallow, hydrogen-like levels are missing, and such a donor or acceptor shows as charged across the gap. Nor is one in which the host breaks down at an extreme charge, by joining its anions with more holes than the parts bring or by further atoms leaving their sites, though most that have a milder charge's shape do count, as do most pairs with v_O at +2. Such states weren't searched in full. A state's energy is its cell's less the perfect cell's, with its electrons exchanged at the valence band's top and no reservoir for its atoms. Its nearest atoms are in Å from its middle. An atom's moment is the spin in its share of the cell, which can be a neighbour's dangling bond's. A small v is a vacancy.", "notes_with_values_in_HSE06_unless_they_name_another_method": [], "band_gap_eV": {"HSE06": 8.11, "PBE0": 8.86, "r2SCAN": 7.14}, "binding_energies": {"at_fixed_charge": [{"reaction": "Mg_Al(+1) + H_i(+1) → Mg_Al–H_i(+2)", "binding_eV": {"HSE06": 0.59, "PBE0": 0.6}}, {"reaction": "Mg_Al(-1) + H_i(+1) → Mg_Al–H_i(0)", "binding_eV": {"HSE06": 0.75, "PBE0": 0.75, "r2SCAN": 0.76, "r2SCAN_in_the_large_cell": 0.76}}, {"reaction": "Mg_Al(-1) + H_i(-1) → Mg_Al–H_i(-2)", "binding_eV": {"HSE06": -0.33, "PBE0": -0.32, "r2SCAN": -0.33, "r2SCAN_in_the_large_cell": -0.3}}], "by_fermi_level_in_HSE06": [{"fermi_level": "the valence band's top", "reaction": "Mg_Al(+1) + H_i(+1) → Mg_Al–H_i(+2)", "binding_eV": {"HSE06": 0.59}}, {"fermi_level": "mid-gap", "reaction": "Mg_Al(-1) + H_i(+1) → Mg_Al–H_i(0)", "binding_eV": {"HSE06": 0.75}}, {"fermi_level": "the conduction band's bottom", "reaction": "Mg_Al(-1) + H_i(-1) → Mg_Al–H_i(-2)", "binding_eV": {"HSE06": -0.33}}], "between_neutral_defects_in_HSE06": {"binding_eV": {"HSE06": 6.12}, "with_their_carriers_in_the_crystal": []}}, "stable_charges_in_HSE06": [2, 0, -2], "charge_transition_levels": [{"transition": "(+2/0)", "above_valence_band_eV": {"HSE06": 0.41, "PBE0": 0.79, "r2SCAN": -0.24, "r2SCAN_in_the_large_cell": -0.23}, "below_conduction_band_in_HSE06_eV": 7.7}, {"transition": "(0/-2)", "above_valence_band_eV": {"HSE06": 6.02, "PBE0": 6.41, "r2SCAN": 5.18, "r2SCAN_in_the_large_cell": 5.17}, "below_conduction_band_in_HSE06_eV": 2.08}], "levels_of_metastable_charges_between": [{"transition": "(+2/+1)", "above_valence_band_eV": {"HSE06": 0.48}, "below_conduction_band_in_HSE06_eV": 7.63}, {"transition": "(+1/0)", "above_valence_band_eV": {"HSE06": 0.34}, "below_conduction_band_in_HSE06_eV": 7.76}, {"transition": "(0/-1)", "above_valence_band_eV": {"HSE06": 6.71, "r2SCAN": 5.74}, "below_conduction_band_in_HSE06_eV": 1.4}, {"transition": "(-1/-2)", "above_valence_band_eV": {"HSE06": 5.34, "r2SCAN": 4.62}, "below_conduction_band_in_HSE06_eV": 2.77}], "parts_alone": {"Mg_Al": {"stable_charges_in_HSE06": [1, 0, -1], "charge_transition_levels": [{"transition": "(+1/0)", "above_valence_band_eV": {"HSE06": 0.28, "PBE0": 0.66}, "below_conduction_band_in_HSE06_eV": 7.82}, {"transition": "(0/-1)", "above_valence_band_eV": {"HSE06": 0.69, "PBE0": 1.06, "r2SCAN": 0.21, "r2SCAN_in_the_large_cell": 0.2}, "below_conduction_band_in_HSE06_eV": 7.42}]}, "H_i": {"stable_charges_in_HSE06": [1, -1], "charge_transition_levels": [{"transition": "(+1/-1)", "above_valence_band_eV": {"HSE06": 5.49, "PBE0": 5.87, "r2SCAN": 4.64, "r2SCAN_in_the_large_cell": 4.64}, "below_conduction_band_in_HSE06_eV": 2.62}], "levels_of_metastable_charges_between": [{"transition": "(+1/0)", "above_valence_band_eV": {"HSE06": 6.06, "PBE0": 6.45, "r2SCAN": 5.1, "r2SCAN_in_the_large_cell": 5.1}, "below_conduction_band_in_HSE06_eV": 2.04}, {"transition": "(0/-1)", "above_valence_band_eV": {"HSE06": 4.91, "PBE0": 5.3, "r2SCAN": 4.18, "r2SCAN_in_the_large_cell": 4.17}, "below_conduction_band_in_HSE06_eV": 3.19}]}}, "states": [{"method": "HSE06", "charge": 2, "stable_for_fermi_levels_eV": [0.0, 0.41], "net_spin_μB": 2, "structure": "One Mg lies between the sites, with 6 O at 1.89 to 2.18 Å and 1 H at 2.40 Å. One H lies between the sites, with 1 O at 0.99 Å. A 6-fold site of Al is empty, 1.45 Å from the Mg and 1.41 Å from the H. Those two atoms are 2.40 Å apart. Its largest moments, in μB, are 0.80 on O and 0.77 on O.", "energy_eV": {"HSE06": -1400.891}, "of_which_Kumagai_Oba_correction_eV": 0.656, "nearest_atoms": ["Mg -0.03 -0.45 -1.15", "H 0.07 0.87 0.85", "O 0.66 0.88 1.65", "O -0.98 1.07 -0.48", "O -0.85 -2.03 -0.52", "O 1.76 -0.32 -0.54", "O 0.82 -1.74 -2.64", "O -1.60 -0.51 -2.62", "O 0.69 -1.80 1.80", "O 0.67 0.99 -2.64", "O -1.63 -0.38 1.81", "Al -0.06 2.42 2.54", "Al 2.38 0.93 0.74", "O 1.61 2.20 -0.53", "O -1.69 2.45 1.64", "Al -0.04 -0.42 3.02", "Al -2.45 1.01 0.75", "Al -0.03 -0.42 -3.70"]}, {"method": "HSE06", "charge": 1, "stable_for_fermi_levels_eV": null, "net_spin_μB": 1, "structure": "One Mg lies between the sites, with 6 O at 1.88 to 2.22 Å and 1 H at 2.38 Å. One H lies between the sites, with 1 O at 0.98 Å. A 6-fold site of Al is empty, 1.42 Å from the Mg and 1.43 Å from the H. Those two atoms are 2.38 Å apart. Its largest moments, in μB, are 0.78 on O.", "energy_eV": {"HSE06": -1400.416}, "of_which_Kumagai_Oba_correction_eV": 0.169}, {"method": "HSE06", "charge": 0, "stable_for_fermi_levels_eV": [0.41, 6.02], "net_spin_μB": 0, "structure": "One H lies between the sites, with 1 O at 0.99 Å. One Mg lies on a 6-fold site of Al, with 6 O at 1.87 to 2.23 Å and 1 H at 1.98 Å. Those two atoms are 1.98 Å apart.", "energy_eV": {"HSE06": -1400.074}, "of_which_Kumagai_Oba_correction_eV": 0, "nearest_atoms": ["H 0.85 -0.39 0.32", "Mg -0.85 0.39 -0.32", "O 0.87 0.24 1.08", "O 0.09 -1.21 -0.99", "O -2.56 0.46 -1.07", "O 0.28 1.79 -1.06", "O -1.48 1.60 1.19", "Al 1.72 -1.12 2.10", "O -1.46 -0.96 1.21", "O 2.39 0.44 -1.03", "O 0.94 -2.53 1.17", "Al 1.69 1.77 0.23", "Al 1.68 -1.06 -1.90", "Al -0.73 -2.40 0.32"], "next_state_found": {"method": "HSE06", "higher_by_eV": {"HSE06": 0.04}, "net_spin_μB": 0, "structure": "One H lies between the sites, with 1 O at 0.98 Å. One Mg lies on a 6-fold site of Al, with 6 O at 1.92 to 2.24 Å. Those two atoms are 2.97 Å apart."}}, {"method": "HSE06", "charge": -1, "stable_for_fermi_levels_eV": null, "net_spin_μB": 1, "structure": "One Mg lies on a 6-fold site of Al, with 1 H at 1.90 Å and 6 O at 1.98 to 2.07 Å. One H lies between the sites, with 1 Mg at 1.90 Å, 1 Al at 1.91 Å and 6 O at 2.03 to 2.09 Å. Those two atoms are 1.90 Å apart. Its largest moments, in μB, are 0.67 on H.", "energy_eV": {"HSE06": -1393.364}, "of_which_Kumagai_Oba_correction_eV": 0.148}, {"method": "HSE06", "charge": -2, "stable_for_fermi_levels_eV": [6.02, 8.11], "net_spin_μB": 0, "structure": "One Mg lies on a 6-fold site of Al, with 6 O at 1.96 to 2.10 Å. One H lies between the sites, with 2 Al at 1.64 Å. Those two atoms are 2.73 Å apart.", "energy_eV": {"HSE06": -1388.028}, "of_which_Kumagai_Oba_correction_eV": 0.609, "nearest_atoms": ["Mg -1.17 -0.68 0.15", "H 1.17 0.68 -0.15", "Al 1.20 0.68 -1.78", "Al 1.21 0.68 1.50", "O 0.54 -0.95 1.04", "O -2.16 -2.15 0.98", "O -1.93 0.92 0.98", "O -0.39 -1.98 -1.28", "O -2.69 -0.72 -1.29", "O -0.58 0.67 -1.36", "O 0.24 2.21 1.00", "O 2.22 -0.81 -1.26", "O 2.02 2.29 -1.27", "O 3.01 0.79 0.99"], "next_state_found": {"method": "HSE06", "higher_by_eV": {"HSE06": 0.06}, "net_spin_μB": 0, "structure": "One Mg lies on a 6-fold site of Al, with 1 H at 1.76 Å and 6 O at 1.98 to 2.18 Å. One H lies between the sites, with 1 Al at 1.56 Å and 1 Mg at 1.76 Å. Those two atoms are 1.76 Å apart."}}], "search": {"charges_tried": [-4, -3, -2, -1, 0, 1, 2], "r2SCAN_relaxations_in_the_small_cell": 522, "r2SCAN_relaxations_in_the_main_cell": 44, "HSE06_relaxations": 24}, "host_crystal": {"lattice": "relaxed in r²SCAN", "primitive_cell_Å": ["-4.7587 0.0000 0.0000", "2.3794 -4.1212 0.0000", "-2.3794 1.3737 4.3315"], "atoms_Å": ["Al -4.7587 0.0000 1.9243", "Al 0.0000 -2.7474 2.4072", "Al -2.3794 -1.3737 0.2415", "Al -2.3794 -1.3737 4.0901", "O -3.3008 0.0000 3.2487", "O -1.4579 -2.7474 1.0829", "O -3.1083 -2.8586 3.2487", "O -1.6504 0.1112 1.0829", "O -0.7289 -1.2626 3.2487", "O -4.0298 -1.4849 1.0829"], "static_permittivity_in_r2SCAN_xx_yy_zz": [9.3, 9.3, 11.3], "supercells": {"small": {"atoms": 80, "nearest_image_Å": 9.5}, "main": {"atoms": 190, "nearest_image_Å": 12.7, "matrix": [[-2, -3, -1], [0, 2, -1], [3, 0, -1]], "k_point": [0.23, -0.23, -0.25]}, "large": {"atoms": 380, "nearest_image_Å": 16.1}}}, "run_times": ["search of many r²SCAN relaxations, four at a time, in the small cell, 10 runs (80 to 81 atoms): 522 to 1,266 s each on 16 vCPUs (AMD EPYC).", "r²SCAN relaxation, in the main cell, 45 runs: 32 to 244 s each on 8 vCPUs (AMD EPYC).", "HSE06 band edges, in the primitive cell (10 atoms): 9 s on 32 vCPUs (AMD EPYC).", "r²SCAN band edges, in the primitive cell, 2 runs (10 atoms): 8 to 29 s each on 32 vCPUs (AMD EPYC).", "HSE06 relaxation, in the main cell, 25 runs: 5 to 23 s each on one H100.", "r²SCAN relaxation, in the large cell: 32 s on 32 vCPUs (AMD EPYC).", "r²SCAN relaxation, in the large cell, 3 runs: 5 to 9 s each on one H100.", "PBE0 relaxation, in the main cell, 4 runs: 5 to 10 s each on one H100.", "PBE0 band edges, in the primitive cell (10 atoms): 10 s on 32 vCPUs (AMD EPYC)."]}